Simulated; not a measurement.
{"formula": "Co2AsTe2", "space_group": "P6_3/mmc", "property": "relaxed structure and formation energy", "method": {"name": "r²SCAN+rVV10", "program": "dft", "known_error": "On layered crystals in our tests, it missed measured formation enthalpies by 0.08 eV per atom and volumes by 1.9% on average. Its competing phases and elements may have used any of our builds. Put on one zero, their energies agreed within 0.13 meV per atom in nine of ten, but about one magnetic run in fifty ended in another state."}, "notes": ["A learned potential took the relaxation's first steps, and DFT finished it. No distortion of lower symmetry was looked for, except any that an order of spins or orbitals brings, so the crystal may be unstable against one.", "The values with spin–orbit coupling rest on a further run, with no atom moved. All the others leave it out.", "The hull is built from a list of measured and predicted phases of these elements, in the same method. Most of those were relaxed by a learned potential and then loosely by DFT, which in a few left the potential's cell as it was.", "In our tests the cohesive energies of 22 transition metals missed by 0.4 eV per atom on average, and a compound carries its elements' errors in proportion.", "The states at the Fermi level are averaged over about 0.1 eV.", "Our list of phases has no other structure of this formula, so none was compared.", "r²SCAN puts the magnetic metals Cr, Fe and Co too low in energy beside many of their compounds, so this crystal's energy above the hull may be too high."], "structure": {"cell": {"a": 3.662, "c": 16.312}, "sites": [["Co", "4e", 0, 0, 0.1755], ["As", "2c", "1/3", "2/3", 0.25], ["Te", "4f", "1/3", "2/3", 0.593]], "relaxed_in": "r²SCAN+rVV10", "before_relaxation": {"source": "a calculated one, made by putting other elements into a structure from the Materials Project or the Crystallography Open Database and relaxing it with the learned potential PET-OMat", "space_group": "P6_3/mmc", "cell": {"a": 3.663, "c": 17.118}, "sites": [["Co", "4e", 0, 0, 0.1778], ["As", "2c", "1/3", "2/3", 0.25], ["Te", "4f", "1/3", "2/3", 0.5966]]}}, "values": {"formation_energy_eV_per_atom": -0.167, "energy_above_hull_meV_per_atom": 43, "cohesive_energy_eV_per_atom": 3.78, "band_gap_eV": 0.0, "states_at_fermi_level_per_eV_per_atom": 0.47, "unenhanced_sommerfeld_coefficient_mJ_per_K2_per_mol_of_atoms": 1.11, "density_g_per_cm3": 7.85, "volume_Å3_per_atom": 18.94, "magnetic_order": "none", "formation_energy_with_spin_orbit_eV_per_atom": -0.165, "band_gap_with_spin_orbit_eV": 0.0, "states_at_fermi_level_with_spin_orbit_per_eV_per_atom": 0.47, "dimensions_of_bonding": 2, "is_polar": false, "nearest_neighbours_Å": {"Co–Co": 2.43, "Co–As": 2.44, "Co–Te": 2.51}, "neighbours": {"Co": "1 Co at 2.43 Å, 3 As at 2.44 Å and 3 Te at 2.51 Å [CoAs₃Te₃ octahedron, angles 84 to 97°]", "As": "6 Co at 2.44 Å", "Te": "3 Co at 2.51 Å"}, "lowest_mixture_of_other_formulas": [{"formula": "CoAsTe", "space_group": "Pbca", "share_of_atoms": 0.6, "formation_energy_eV_per_atom": -0.255, "structure_is_by_analogy": true}, {"formula": "CoTe2", "space_group": "Pnnm", "share_of_atoms": 0.3, "formation_energy_eV_per_atom": -0.192, "structure_is_from": "the Materials Project"}, {"formula": "Co", "share_of_atoms": 0.1}], "energy_above_that_mixture_meV_per_atom": 43}, "notes_on_the_results": {"notes": ["Through its 3 As and 3 Te, Co shares a face with 1 Co, edges with 6 Co, and corners with 6 Co (Co–As–Co 129°).", "The strongest bonds, judged by their lengths, form layers, and the shortest contact between those is Te–Te at 3.70 Å.", "The formation energy is relative to ferromagnetic fcc Co (lower in r²SCAN+rVV10 than its usual form), grey As and trigonal Te.", "No lower state came from starting with parallel or opposed spins. The first, coarse run had moments, which died in the relaxation."]}, "run_times": {"relaxation_and_ground_state": ["r²SCAN+rVV10 single point, 15 runs: from 6 s (10 atoms, 300 k-points, light settings) to 3.8 min (20 atoms, 100 k-points, spin-polarised, light settings) on 4 vCPUs, summing to 11 min.", "r²SCAN+rVV10 relaxation, 5 runs (10 atoms): from 48 s (588 k-points, 3 steps) to 3.7 min (300 k-points, spin-polarised, 10 steps) on 4 vCPUs, summing to 10 min.", "r²SCAN+rVV10 relaxation (20 atoms, 100 k-points, spin-polarised, 11 steps): 64 s on 16 vCPUs (Intel Xeon 6975P-C).", "r²SCAN+rVV10 relaxation (20 atoms, 100 k-points, spin-polarised, 9 steps): 6 s on one H100 GPU.", "r²SCAN+rVV10 single point (10 atoms, 162 k-points, spin-polarised, light settings): 2.1 min on 4 vCPUs (Intel Xeon 6975P-C).", "r²SCAN+rVV10 single point with band energies (10 atoms, 363 k-points, bands at 111 k-points): 19 s on 4 vCPUs (Intel Xeon 6975P-C).", "r²SCAN+rVV10 single point with density of states (10 atoms, 128 k-points, 1,024-point k-mesh for the density of states): 24 s on 4 vCPUs (Intel Xeon 6975P-C).", "r²SCAN+rVV10+SOC single point with density of states (10 atoms, 128 k-points, 1,024-point k-mesh for the density of states): 80 s on 4 vCPUs (Intel Xeon Platinum 8488C).", "Together these used 2.0 vCPU-hours and 6 s of an H100."]}}